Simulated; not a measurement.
{"formula": "EuTe", "space_group": "Fm-3m", "property": "the thermal expansion, the Grüneisen parameter, and the volume and bulk modulus when warm", "method": {"name": "quasi-harmonic phonons, starting from the crystal as relaxed in r²SCAN+rVV10", "program": "The DFT code; the learned potential PET-OMat", "settings": {"functional": "PBEsol", "axes": false}, "run_in": "PBEsol", "by_quantity": ["bulk modulus: PBEsol, Reuss's bound at 300 K, on the crystal relaxed again in that", "Grüneisen parameter, linear thermal expansion: PBEsol, quasi-harmonic to first order, at 300 K, on the crystal relaxed again in that", "heat capacity: PBEsol, quasi-harmonic to first order, at constant pressure, with the electrons' part, if any, at 300 K, on the crystal relaxed again in that", "mean linear thermal expansion: PBEsol, quasi-harmonic to first order, on the crystal relaxed again in that"], "in_general": "Phonons at a few wavevectors are calculated with the crystal pulled and pushed, after relaxing it in the chosen functional. Grüneisen's relation gives the expansion, at the volume of 0 K. Further anharmonicity and magnetic disorder are left out. For 50 simple crystals at 300 K, PBEsol and r²SCAN were typically 5–10% off measurement, and one time in ten a quarter off (Adachi, 2009; Corruccini and Gniewek, 1961; others). The DFT code gives the forces and stresses. Our own scripts take the compliance and the phonons by finite differences, and sum over the modes. Learned potentials, on structures that they relaxed, usually guide the choice of wavevectors and swelling.", "caveats": ["Learned potentials only chose its wavevectors and screened its stability.", "Here the full approximation takes each frequency as a straight line in the strain. In our test on seven cubic crystals, a fifth to a third of its rise over the first-order value came from that simplification.", "The ground state's runs didn't search the filling of the open d or f shell, so a state of lower energy, perhaps with a gap, may have been missed.", "This first-order formula was chosen here over the full quasi-harmonic one because it matched measured expansions better, and this crystal may have been among those compared."]}, "values": {"mean_linear_thermal_expansion_at_300_K_by_PBEsol_in_10⁻⁶/K": 15.4, "mean_linear_thermal_expansion_from_300_to_1000_K_by_PBEsol_in_10⁻⁶/K": 15.3, "mean_Grüneisen_parameter_at_300_K_by_PBEsol": 1.41, "thermal_pressure_coefficient_at_300_K_by_PBEsol_in_MPa/K": 1.78, "Reuss_bulk_modulus_at_300_K_by_PBEsol_in_GPa": "37.1 (and 39.2 at 0 K without vibrations)", "heat_capacity_at_constant_pressure_at_300_K_by_PBEsol_in_J/(K·mol_of_atoms)": 25.4, "volume_at_300_K_with_vibrations_by_PBEsol_in_Å³_per_atom": "33.08 (and 32.60 without them)", "mean_linear_thermal_expansion_at_300_K_in_the_full_quasi-harmonic_approximation_by_PBEsol_in_10⁻⁶/K": 16.8, "share_of_the_positive_part_of_the_expansion_at_300_K_that_modes_with_a_negative_Grüneisen_parameter_cancel_by_PBEsol_in_%": 1}, "structure": {"cell": {"a": 6.507}, "sites": [["Eu", "4a", 0, 0, 0], ["Te", "4b", 0.5, 0.5, 0.5]], "relaxed_in": "r²SCAN+rVV10", "starting_structure": "a measured one from the Crystallography Open Database"}, "notes_on_the_results": {"notes": ["Thermal expansion, quasi-harmonic to first order, in the DFT code with PBEsol, after relaxing the crystal again in that method, to 32.60 Å³ per atom. Its largest moment there is 6.80 μB, where r²SCAN+rVV10 gave 6.89. The phonons are frozen waves at 5 special wavevectors, in supercells of up to 8 atoms, with the crystal pulled and pushed by up to 0.8%. The wavevectors were chosen by the learned potential PET-OMat, which gives 18.0 × 10⁻⁶/K for the mean coefficient, on a structure that the potential relaxed and DFT didn't. In our tests such a set typically missed a denser one's mean coefficient by 1%, and one time in ten by 4%.", "At 300 K the mean linear coefficient is 15.4 × 10⁻⁶/K. The mean coefficient is 13.2 at 100 K, 15.1 at 200 K, 15.4 at 400 K, 15.4 at 500 K, 15.2 at 700 K and 15.0 at 1000 K, and averages 15.3 from 300 to 1000 K. By 1300 K its mean length has changed by over 1.7%, beyond which this first-order theory isn't trusted. At face value, and if the crystal stays solid, it gives 14.7 at 1300 K. The modes and the stiffness are kept as at 0 K, so a real crystal's coefficient usually rises further when hot.", "At 300 K the coefficient is the mean Grüneisen parameter, 1.41, times the heat capacity, 1.27 J/(K cm³), over three times the bulk modulus, 38.7 GPa by Reuss's bound, all at the volume that zero-point motion gives at 0 K. The first two multiply to the thermal pressure coefficient, by which the pressure rises at fixed volume: 1.78 MPa/K. The full quasi-harmonic approximation, which lets the crystal soften as it swells, gives 16.8 × 10⁻⁶/K, which is no surer. Here the full approximation takes each frequency as a straight line in the strain. In our test on seven cubic crystals, a fifth to a third of its rise over the first-order value came from that simplification.", "The lowest third of the modes, at 56 cm⁻¹ on average and with 61% of their kinetic energy on Eu, have a Grüneisen parameter of 0.79, and add 2.9 × 10⁻⁶/K to the mean coefficient. For the middle third (98 cm⁻¹, 51% on Te) those are 1.63 and 5.8, and for the highest (122 cm⁻¹, 60% on Te) 1.97 and 7.0. In our test, a finer set of wavevectors typically moved such a parameter by under 0.1, but by up to 0.4, and a frequency by up to 6%. The electrons add −0.3 × 10⁻⁶/K to the mean coefficient. Modes with a negative Grüneisen parameter cancel under 1% of what the rest adds.", "Zero-point motion changes the static crystal's volume by +0.35%, and warming to 300 K by a further +1.11%, which makes 33.08 Å³ per atom. That takes the bulk modulus from the static crystal's 39.2 GPa to 37.1. The heat capacity at 300 K is 25.0 J/(K·mol of atoms) at constant volume, and 25.4 at constant pressure. Of each, 0.5 is the electrons'.", "The calculated modes' frequencies follow, in cm⁻¹ at the volume of 0 K, with each one's Grüneisen parameter under an even pressure in brackets. At q = (1/4, 1/4, 1/4), which stands for 12.5% of the zone: 2 × 51 (1.86), 62 (1.24), 2 × 116 (1.96), 127 (1.48). At q = (1/2, 0, 0), which stands for 12.5% of the zone: 2 × 33 (−0.06), 87 (2.08), 110 (1.27), 2 × 124 (2.07). At q = (3/4, 1/4, 1/4), which stands for 37.5% of the zone: 63 (1.33), 68 (1.11), 77 (0.78), 115 (2.05), 119 (2.02), 123 (1.83). At q = (1/2, 1/2, 0), which stands for 25.0% of the zone: 46 (−0.17), 81 (2.18), 100 (1.65), 101 (1.71), 111 (1.28), 125 (2.09). At W, which stands for 12.5% of the zone: 2 × 55 (0.01), 94 (1.78), 106 (1.61), 2 × 125 (2.12). Here q is in the reciprocal axes of the conventional cell.", "In DFT the crystal is stable at the wavevectors that were calculated, near the volume that zero-point motion gives it, and hasn't been tested elsewhere. The electrons are smeared by 0.25 eV, which can hide an instability that comes from states near the Fermi level. The crystal is stable throughout the zone in the learned potential PET-OMat, on a structure that the potential relaxed and DFT didn't. Left out are defects, melting and other changes of phase, and any anharmonicity beyond the modes' shift with strain. The spins keep their order at 0 K, so what its loss does to the volume, which makes Invar and other magnets shrink, is left out too. Eu keeps one valence at every temperature here, though in some real metals that changes, and the volume with it."], "on_the_method": {"caveats": ["The wavevectors were chosen by the learned potential PET-OMat, which gives 18.0 × 10⁻⁶/K for the mean coefficient, on a structure that the potential relaxed and DFT didn't. In our tests such a set typically missed a denser one's mean coefficient by 1%, and one time in ten by 4%.", "For the middle third (98 cm⁻¹, 51% on Te) those are 1.63 and 5.8, and for the highest (122 cm⁻¹, 60% on Te) 1.97 and 7.0. In our test, a finer set of wavevectors typically moved such a parameter by under 0.1, but by up to 0.4, and a frequency by up to 6%."]}}, "run_times": {"this_calculation": ["PBEsol single point, 16 runs (spin-polarised): from 2 s (2 atoms, 5×5×5 k-mesh) to 2.9 min (8 atoms, 128 k-points) on 4 vCPUs (Intel Xeon), summing to 21 min.", "PBEsol single point, 3 runs (8 atoms, spin-polarised): from 51 s (128 k-points) to 2.1 min (150 k-points) on 16 vCPUs (Intel Xeon), summing to 4.2 min.", "PBEsol relaxation, 2 runs (2 atoms, spin-polarised, 4 steps): 15 s (11×11×11 k-mesh) and 27 s (15×15×15 k-mesh) on 4 vCPUs (Intel Xeon).", "The learned potential PET-OMat, relaxation, and quasi-harmonic phonons in supercells (2-atom unit cell): 24 s on 4 vCPUs (AMD EPYC).", "Together these used 2.6 vCPU-hours."]}}